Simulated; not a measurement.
{"formula": "YBi2TaO8", "space_group": "Cmmm", "property": "relaxed structure and formation energy", "method": {"name": "r²SCAN", "program": "dft", "known_error": "On oxides and halides in our tests, it missed measured formation enthalpies by 0.07 eV per atom and volumes by 1% on average. Its competing phases and elements may have used any of our builds. Put on one zero, their energies agreed within 0.13 meV per atom in nine of ten, but about one magnetic run in fifty ended in another state."}, "notes": ["A learned potential took the relaxation's first steps, and DFT finished it. No distortion of lower symmetry was looked for, except any that an order of spins or orbitals brings, so the crystal may be unstable against one.", "The values with spin–orbit coupling rest on a further run, with no atom moved. All the others leave it out. In our tests on four compounds of Pb, formation energies lay 0.12 eV per atom below measured enthalpies on average without the coupling, and 0.03 below with it.", "The hull is built from a list of measured and predicted phases of these elements, in the same method. Most of those were relaxed by a learned potential and then loosely by DFT, which in a few left the potential's cell as it was.", "In our tests the cohesive energies of 22 transition metals missed by 0.4 eV per atom on average, and a compound carries its elements' errors in proportion.", "Without spin–orbit coupling, which lowers free atoms of Tl, Pb, Bi and Po, the cohesive energy is too high.", "The states at the Fermi level are averaged over about 0.1 eV.", "A label such as O1 counts that element's sites, in the structure's order.", "Our list of phases has no other structure of this formula, so none was compared."], "caution": "Some of these results are doubtful; see the notes after them.", "values": {"formation_energy_eV_per_atom": -2.214, "energy_above_hull_meV_per_atom": 118, "cohesive_energy_eV_per_atom": 5.49, "band_gap_eV": 0.0, "states_at_fermi_level_per_eV_per_atom": 0.23, "unenhanced_sommerfeld_coefficient_mJ_per_K2_per_mol_of_atoms": 0.54, "density_g_per_cm3": 7.93, "volume_Å3_per_atom": 14.24, "magnetic_order": "none", "formation_energy_with_spin_orbit_eV_per_atom": -2.128, "band_gap_with_spin_orbit_eV": 0.0, "states_at_fermi_level_with_spin_orbit_per_eV_per_atom": 0.23, "dimensions_of_bonding": 3, "is_polar": false, "nearest_neighbours_Å": {"Ta–O": 1.99, "Bi–O": 2.18, "Y–O": 2.23}, "neighbours": {"Y": "6 O (2 at 2.23 and 4 at 2.30 Å) [YO₆ octahedron, angles 69 to 111°]", "Bi": "6 O (2 at 2.18, 2 at 2.24 and 2 at 2.26 Å) [BiO₆ octahedron, angles 74 to 101°]", "Ta": "6 O (4 at 1.99 and 2 at 2.02 Å) [TaO₆ octahedron, angles 81 to 99°]", "O1": "2 Bi at 2.18 Å and 1 Y at 2.23 Å", "O2": "1 Ta at 2.02 Å and 2 Bi at 2.26 Å", "O3": "1 Ta at 1.99 Å, 1 Bi at 2.24 Å and 1 Y at 2.30 Å"}, "shortest_distances_of_other_pairs_Å": {"Bi–Bi": 3.34, "Y–Ta": 3.41, "Bi–Ta": 3.9, "Y–Bi": 3.94}, "lowest_mixture_of_other_formulas": [{"formula": "BiO2", "space_group": "C2/c", "share_of_atoms": 0.5, "formation_energy_eV_per_atom": -1.1, "structure_is_from": "the Materials Project"}, {"formula": "YTaO4", "space_group": "P2/c", "share_of_atoms": 0.5, "formation_energy_eV_per_atom": -3.563, "structure_is_from": "the Materials Project"}], "energy_above_that_mixture_meV_per_atom": 118}, "structure": {"cell": {"a": 7.059, "b": 7.091, "c": 6.827}, "sites": [["Y", "2a", 0, 0, 0], ["Bi", "4l", 0, 0.5, 0.2553], ["Ta", "2d", 0, 0, 0.5], ["O", "4i", 0, 0.3151, 0], ["O", "4j", 0, 0.285, 0.5], ["O", "8o", 0.1837, 0, 0.2787]], "relaxed_in": "r²SCAN", "before_relaxation": {"source": "a calculated one from the Alexandria database", "space_group": "Cmmm", "cell": {"a": 7.15, "b": 7.199, "c": 6.875}, "sites": [["Y", "2a", 0, 0, 0], ["Bi", "4l", 0, 0.5, 0.2551], ["Ta", "2d", 0, 0, 0.5], ["O", "4i", 0, 0.3126, 0], ["O", "4j", 0, 0.2836, 0.5], ["O", "8o", 0.1827, 0, 0.2786]]}}, "notes_on_the_results": {"notes": ["Through its 6 O, Y shares edges with 2 Ta, and corners with 8 Bi. Through its 6 O, Bi shares edges with 2 Bi, and corners with 4 Y and 4 Ta. Through its 6 O, Ta shares edges with 2 Y, and corners with 8 Bi.", "The formation energy is relative to hcp Y (ferromagnetic in r²SCAN, unlike the real metal; the moments lower that metal by about 40 meV per Y atom), rhombohedral Bi, bcc Ta and O₂ molecules.", "No lower state came from starting with parallel spins.", "By the formula's charges, its Bi has a partly filled s shell, so in the real crystal those ions may split into two valences and open a gap. In our tests BaBiO₃, SrBiO₃ and BiO₂ were metals with one Bi site, but had gaps in lower forms with two."]}, "run_times": {"relaxation_and_ground_state": ["The learned potential PET-MAD, first guess at the structure, which DFT may not use (12 atoms): 9 s on 4 vCPUs (AMD EPYC).", "r²SCAN single point, 5 runs (12 atoms): from 8 s (96 k-points, light settings) to 19 s (500 k-points) on 4 vCPUs (AMD EPYC), summing to 64 s.", "r²SCAN relaxation (12 atoms, 216 k-points, 6 steps): 9 s on 16 vCPUs (AMD EPYC).", "r²SCAN single point with band energies (12 atoms, 256 k-points, bands at 215 k-points): 9 s on 16 vCPUs (AMD EPYC).", "r²SCAN single point with density of states (12 atoms, 108 k-points, 864-point k-mesh for the density of states): 9 s on 16 vCPUs (AMD EPYC).", "r²SCAN+SOC single point with density of states (12 atoms, 108 k-points, 864-point k-mesh for the density of states): 25 s on 16 vCPUs (AMD EPYC).", "Together these used 19 vCPU-minutes."]}}